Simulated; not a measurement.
{"formula": "Bi5Ga3Cl12", "space_group": "R-3c", "property": "relaxed structure and formation energy", "method": {"name": "r²SCAN+rVV10", "program": "dft"}, "notes": ["A learned potential took the relaxation's first steps, and DFT finished it. No distortion of lower symmetry was looked for, except any that an order of spins or orbitals brings, so the crystal may be unstable against one.", "The values with spin–orbit coupling rest on a further run, with no atom moved. All the others leave it out.", "The hull is built from a list of measured and predicted phases of these elements, in the same method. Most of those were relaxed by a learned potential and then loosely by DFT, which in a few left the potential's cell as it was.", "Without spin–orbit coupling, which lowers free atoms of Tl, Pb, Bi and Po, the cohesive energy is too high.", "A label such as Bi1 counts that element's sites, in the structure's order.", "The formation energy is relative to rhombohedral Bi, α-Ga and Cl₂ molecules.", "Without spin–orbit coupling, the gap in r²SCAN+rVV10 of a compound of Pb, Bi or Po can be far wider than the real one, as it is in PbTe and Bi₂Te₃.", "With spin–orbit coupling a gap in r²SCAN+rVV10 is usually too narrow, so it needn't be nearer the real one than the gap without."], "caution": "Some of these results are doubtful; see the notes after them.", "values": {"formation_energy_eV_per_atom": -1.08, "energy_above_hull_meV_per_atom": 0, "cohesive_energy_eV_per_atom": 2.96, "band_gap_eV": 2.02, "gap_is_direct": false, "least_direct_gap_eV": 2.07, "density_g_per_cm3": 4.67, "volume_Å3_per_atom": 29.84, "magnetic_order": "none", "formation_energy_with_spin_orbit_eV_per_atom": -1.09, "band_gap_with_spin_orbit_eV": 1.65, "least_direct_gap_with_spin_orbit_eV": 1.65, "dimensions_of_bonding": 3, "is_polar": false, "nearest_neighbours_Å": {"Ga–Cl": 2.18, "Bi–Bi": 3.02}, "neighbours": {"Bi1": "3 Bi at 3.02 Å and 3 Cl at 3.33 Å [3 more Cl at 3.66 Å]", "Bi2": "4 Bi (2 at 3.02 and 2 at 3.27 Å) and 2 Cl at 3.34 Å [2 more Cl at 3.54 Å]", "Ga": "4 Cl (2 at 2.18 and 2 at 2.19 Å) [GaCl₄ tetrahedron, angles 106 to 114°]", "Cl1": "1 Ga at 2.18 Å", "Cl2": "1 Ga at 2.19 Å and 2 Bi at 3.33 and 3.34 Å"}, "lowest_mixture_of_other_formulas": [{"formula": "Bi4GaCl4", "space_group": "P6_3", "share_of_atoms": 0.491, "formation_energy_eV_per_atom": -0.809, "structure_is_from": "the Materials Project"}, {"formula": "BiGaCl6", "space_group": "P2_1/c", "share_of_atoms": 0.255, "formation_energy_eV_per_atom": -1.312, "structure_is_by_analogy": true}, {"formula": "GaCl3", "space_group": "P2_1/c", "share_of_atoms": 0.255, "formation_energy_eV_per_atom": -1.366, "structure_is_by_analogy": true}], "energy_above_that_mixture_meV_per_atom": -2}, "measured": ["Measured at an unlisted temperature, in space group R3c: a = 11.814 Å and c = 29.974 Å (European Journal of Inorganic Chemistry, page 670, 2005; COD 4031571). The relaxed volume is 1.2% smaller. The relaxed crystal is more symmetric than the measured one: its cell's shape differs by strains of up to 0.3%, and its atoms are displaced by up to 0.13 Å.", "Measured on Ga3Bi5Cl12 (R3c): volume 30.19 Å³/atom (diffraction)."], "structure": {"cell": {"a": 11.753, "c": 29.934}, "sites": [["Bi", "12c", 0, 0, 0.1714], ["Bi", "18e", 0.1606, 0, 0.25], ["Ga", "18e", 0.5256, 0, 0.25], ["Cl", "36f", 0.0046, 0.4226, 0.1902], ["Cl", "36f", 0.0558, 0.2169, 0.4095]], "relaxed_in": "r²SCAN+rVV10", "before_relaxation": {"source": "a calculated one from the Materials Project", "space_group": "R-3c", "cell": {"a": 11.886, "c": 30.34}, "sites": [["Bi", "12c", 0, 0, 0.1719], ["Bi", "18e", 0.1591, 0, 0.25], ["Ga", "18e", 0.5255, 0, 0.25], ["Cl", "36f", 0.005, 0.4233, 0.191], ["Cl", "36f", 0.0539, 0.2173, 0.4089]]}}, "notes_on_the_results": {"notes": ["Through its 3 Cl, Bi1 shares corners with 3 Bi (Bi–Cl–Bi 123°) and 3 Ga. Through its 2 Cl, Bi2 shares corners with 2 Bi (Bi–Cl–Bi 123°) and 2 Ga. Through its 4 Cl, Ga shares corners with 4 Bi.", "The GaCl₃ in the mixture lies 5 meV per atom below a measured form, which is in space group C2/m (COD 8103997).", "No other structure of this formula was found to lie lower.", "The relaxed crystal is itself among the listed phases, one from the Materials Project, and the Materials Project or the COD lists a sample in its space group.", "No moments survive from a start with parallel spins.", "The band gap is indirect, from Γ to the zone-boundary point k = (0, 0.5, 1). The least direct gap lies at the zone-boundary point k = (0, 0.5, 1). Here k is in the reciprocal axes of the conventional cell.", "Its band edges weren't searched for again with spin–orbit coupling, so its gap with that may be too wide."], "on_the_method": {"known_error": "On compounds with a large volume per atom in our tests, it missed measured formation enthalpies by 0.06 eV per atom and volumes by 1.7% on average. Its competing phases and elements may have used any of our builds. Put on one zero, their energies agreed within 0.13 meV per atom in nine of ten, but about one magnetic run in fifty ended in another state."}}, "run_times": {"relaxation_and_ground_state": ["The learned potential PET-MAD, first guess at the structure, which DFT may not use (40 atoms): 16 s on 4 vCPUs (AMD EPYC).", "r²SCAN+rVV10 single point (40 atoms, 2×2×2 k-mesh, spin-polarised): 23 s on 16 vCPUs (Intel Xeon).", "r²SCAN+rVV10 single point (40 atoms, 9 k-points): 36 s on 4 vCPUs (Intel Xeon).", "r²SCAN+rVV10 relaxation, 2 runs (40 atoms): 26 s (50 k-points, 2 steps) and 30 s (2×2×2 k-mesh, 8 steps) on 16 vCPUs (Intel Xeon).", "r²SCAN+rVV10 single point with band energies, 2 runs (40 atoms, 2×2×2 k-mesh): 20 s (bands at 14 k-points) and 21 s (bands at 16 k-points) on 16 vCPUs (Intel Xeon).", "r²SCAN+rVV10+SOC single point with band energies (40 atoms, 9 k-points, bands at 9 k-points): 43 s on 16 vCPUs (Intel Xeon).", "Together these used 47 vCPU-minutes."]}}